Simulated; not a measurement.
{"what": "The passage of one N atom through hexagonal bilayer SiO₂ with no defect.", "series": ["Non-metal atoms through hexagonal bilayer SiO₂ with no defect (the atom changes)", "N atoms through openings in hexagonal bilayer SiO₂ (the opening changes)", "N atoms through sheets with no defect (the sheet changes)"], "method": "Plane-wave PAW DFT in VASP 6.6.1, with Gaussian smearing of 0.01 eV, and a correction of the energy for the cell's dipole. Structures, and every value that names no other method, are from r²SCAN+rVV10 on Γ alone, at its own lattice constant. Structures, paths and vibrations are on quicker settings (450 eV, coarser grids and softer datasets), and the values under energies are single points at 500 eV. At each minimum and top the next lower total moment was tried too. So was the next higher, if the free guest and the empty sheet have that much, if moments were opposed, or if the gap for turning a spin was under 1.2 eV. Where a low-lying state had two or more unpaired electrons on separate atoms, one start with those opposed was tried as well. The values of HSE06+D3(BJ), rev-vdW-DF2, RPBE+D3(0) are single points at those structures, from r²SCAN+rVV10's lowest spin state and any of another total within 0.4 eV, and not their own minima or saddles. D3 is added by the library dftd3, with no three-body term. The periodic cell is neutral, with one guest, and the sheet free-standing, with no substrate or field. Spin is collinear, with no spin–orbit coupling. Energies are static, with no zero-point or thermal terms, except where they say so.", "search": "The learned potential PET-MAD-S 1.6 proposed the structures: it dropped the atom on up to ten spots of each face (or of one, where they're alike) and put it at 16 random places in the sheet, all within 3.2 Å of the cell's middle, and relaxed 5 ways through, of which 2 had their minima relaxed in DFT. The minima and tops given here were then relaxed in r²SCAN+rVV10, with every atom free and the cell fixed, by our own optimiser. A hop's images were roughly relaxed across it, each with a spring to its proposed place, and its saddle was then converged with no spring. A saddle's order was tested only in the guest's own vibrations. The atom was also dropped on any of the usual sites that those lacked in r²SCAN+rVV10 itself, and straight over the potential's best landing if that lay within the sheet and no other drop had reached it. The potential disfavours an unbonded atom, so DFT also followed the way straight through the widest channel. The potential's ways were then considered only if that had a barrier of over 0.3 eV, and without their hops to or from minima over its top. The path is the lowest over all those hops, which may be joined through copies by symmetry. Hops that looked far lower than the highest weren't climbed. No path was tried on which the atom stays behind in place of one of the sheet's, or carries one away, so a lower route may exist.", "lab_check": "This kind missed its only measured barrier: r²SCAN+rVV10 gives 4.2 eV for H through flat graphene, four times the 1.0 eV that one lab infers for it (Sun et al., arXiv:1912.09220), perhaps of another process. H's binding to graphene is within 3% of a value inferred from its lifetime on graphite, and Si's bond in graphene's vacancy within 4% of its imaged length. Six of seven observed sites or moments are right. The exception is H on h-BN, which is seen on B in a thin film, and here rests unbonded. Nothing is checked for the chalcogenides, or for a barrier at a defect.", "known_errors": "The search can miss a lower path or minimum. Two random cases that were searched again, harder and from another seed, gave the same within 1 meV, which is too few to say how often. The cell's size is still untested for atoms. The other functionals are at the main one's lattice constant, so part of their spread is strain. In graphene and h-BN, RPBE gains about 0.8 eV for each Å by which the sheet's bonds lengthen in all, which can be most of a low barrier, and rev-vdW-DF2 a third of that. ", "definitions": "A minimum counts if the guest has pulled none of the sheet's atoms from its place, or else only where no other was found. A landing is the lowest such one that an atom dropped from that side relaxed into, which can lie within the sheet, or any lower one on the paths at over 2.6 Å from the middle on that side, if the way from there has the same top. A barrier is the path's top over that landing, so it leaves out the energy to get away again afterwards. The binding energy is the free atom's and the empty sheet's, less that of the deepest minimum that counts, which needn't lie on the path. A height is over the sheet's middle plane, as that lies about the atom.", "empty_sheet": {"cell": "Si28O56", "lattice_constant_A": 5.261, "faces_are_alike": true, "widest_straight_channel_radius_to_the_nuclei_A": 2.61, "cell_moment_muB": 0, "gap_between_the_cells_levels_at_Γ_eV": {"r²SCAN+rVV10": 6.09, "HSE06+D3(BJ)": 7.34}}, "free_atom_moment_muB": {"r²SCAN+rVV10": 3.0, "HSE06+D3(BJ)": 3.0, "rev-vdW-DF2": 3.0, "RPBE+D3(0)": 3.0}, "outcome": "In r²SCAN+rVV10 the top lies 0.2 eV over the free atom, so a landed atom leaves the sheet more easily than it passes, unless leaving has as high a barrier, which wasn't calculated.", "energies": {"barrier_from_above_eV": {"r²SCAN+rVV10": 0.29, "HSE06+D3(BJ)": 0.41, "rev-vdW-DF2": 0.3, "RPBE+D3(0)": 0.44}, "binding_energy_eV": {"r²SCAN+rVV10": 0.26, "HSE06+D3(BJ)": 0.11, "rev-vdW-DF2": 0.22, "RPBE+D3(0)": 0.13}, "top_over_the_free_atom_eV": {"r²SCAN+rVV10": 0.18, "HSE06+D3(BJ)": 0.33, "rev-vdW-DF2": 0.21, "RPBE+D3(0)": 0.36}, "top_over_the_deepest_minimum_eV": {"r²SCAN+rVV10": 0.45, "HSE06+D3(BJ)": 0.43, "rev-vdW-DF2": 0.42, "RPBE+D3(0)": 0.49}, "deepest_minimum_over_half_a_molecule_of_N₂_eV": {"r²SCAN+rVV10": 4.51, "HSE06+D3(BJ)": 4.76, "rev-vdW-DF2": 4.9, "RPBE+D3(0)": 4.91}, "top_over_half_a_molecule_of_N₂_eV": {"r²SCAN+rVV10": 4.96, "HSE06+D3(BJ)": 5.2, "rev-vdW-DF2": 5.32, "RPBE+D3(0)": 5.4}}, "agreement": {"barrier_from_above": "The 4 functionals span 0.15 eV (52% of r²SCAN+rVV10's value), and agree on the sign.", "binding_energy": "The 4 functionals span 0.15 eV (58% of r²SCAN+rVV10's value), and agree on the sign.", "top_over_the_free_atom": "The 4 functionals span 0.18 eV (100% of r²SCAN+rVV10's value), and agree on the sign."}, "with_tighter_settings": {"about": "r²SCAN+rVV10's energies over the free guest and the empty sheet, in eV, repeated at 600 eV with a finer grid and most metals' harder datasets.", "landing_from_above": {"usual": -0.102, "tighter": -0.102}, "landing_from_below": {"usual": -0.102, "tighter": -0.102}, "deepest_minimum": {"usual": -0.261, "tighter": -0.261}, "top_of_the_path": {"usual": 0.185, "tighter": 0.185}}, "the_guest's_vibrations_per_cm": {"about": "Harmonic, and negative where imaginary. The sheet is held still, so the top's lowest, which is taken as the one along the path, can be real. Those under about 100, or 200 for H, are within the noise.", "at_the_landing_from_above": [-45, 41, 72], "at_the_top": [-152, 245, 248]}, "what_zero_point_energy_would_add_to_the_barrier_eV": 0.02, "rates": {"about": "Passages a second of an atom at the upper landing, by harmonic transition-state theory with no tunnelling: the prefactor times exp(−barrier/kT). The prefactor has only the guest's own vibrations and zero-point energy, with the sheet held still and soft or imaginary modes taken as at least 50 cm⁻¹, so it's rough, by a factor of ten or more. It leaves out getting away on the far side, and the atom's leaving, pairing or etching the sheet by easier ways.", "at_25_C": {"log10_of_the_prefactor_per_s": 10.9, "log10_of_the_rate_per_s": {"r²SCAN+rVV10": 6.0, "HSE06+D3(BJ)": 4.0, "rev-vdW-DF2": 5.8, "RPBE+D3(0)": 3.5}, "spread_in_decades": 2.5}, "at_400_C": {"log10_of_the_prefactor_per_s": 10.9, "log10_of_the_rate_per_s": {"r²SCAN+rVV10": 8.8, "HSE06+D3(BJ)": 7.9, "rev-vdW-DF2": 8.7, "RPBE+D3(0)": 7.6}, "spread_in_decades": 1.1}}, "landing_from_above": {"height_A": 4.03, "nearest_neighbours_A": {"O": [3.19, 3.19, 3.21, 3.27, 3.27, 3.28], "Si": [3.83, 3.84, 3.88, 3.89]}, "moment_in_the_guest's_paw_sphere_muB": 2.08, "guest_bader_charge_e": 0.0, "largest_move_of_a_sheet_atom_A": 0.01, "cell_moment_muB": {"r²SCAN+rVV10": 3.0, "HSE06+D3(BJ)": 3.0, "rev-vdW-DF2": 3.0, "RPBE+D3(0)": 3.0}, "gap_between_the_cells_levels_at_Γ_eV": {"r²SCAN+rVV10": 5.16, "HSE06+D3(BJ)": 6.58}}, "deepest_minimum": {"height_A": 0.05, "nearest_neighbours_A": {"O": [3.04, 3.04, 3.05, 3.06, 3.07, 3.08], "Si": [3.4, 3.41, 3.42, 3.42, 3.43, 3.44]}, "moment_in_the_guest's_paw_sphere_muB": 2.05, "guest_bader_charge_e": -0.04, "largest_move_of_a_sheet_atom_A": 0.02, "cell_moment_muB": {"r²SCAN+rVV10": 3.0, "HSE06+D3(BJ)": 3.0, "rev-vdW-DF2": 3.0, "RPBE+D3(0)": 3.0}, "gap_between_the_cells_levels_at_Γ_eV": {"r²SCAN+rVV10": 3.65, "HSE06+D3(BJ)": 5.13}}, "top_of_the_path": {"height_A": 2.26, "nearest_neighbours_A": {"O": [2.66, 2.67, 2.67, 2.67, 2.68, 2.68], "Si": [3.11, 3.11, 3.12, 3.12, 3.12, 3.12]}, "moment_in_the_guest's_paw_sphere_muB": 2.04, "guest_bader_charge_e": -0.06, "largest_move_of_a_sheet_atom_A": 0.07, "cell_moment_muB": {"r²SCAN+rVV10": 3.0, "HSE06+D3(BJ)": 3.0, "rev-vdW-DF2": 3.0, "RPBE+D3(0)": 3.0}, "gap_between_the_cells_levels_at_Γ_eV": {"r²SCAN+rVV10": 4.36, "HSE06+D3(BJ)": 5.83}, "energy_of_deforming_the_sheet_alone_eV": 0.03}, "held_in_the_widest_channel": {"about": "In r²SCAN+rVV10 on the quicker settings, with the atom held at the height at which that is narrowest, and all else roughly relaxed on a spring. It needn't be a minimum or a saddle.", "over_the_free_atom_eV": 0.06}, "lower_minimum_with_an_atom_of_the_sheet_out_of_its_place": {"under_the_deepest_that_counts_on_the_quicker_settings_eV": 0.26, "height_A": 2.25, "from_the_axis_A": 2.78, "nearest_neighbours_A": {"O": [1.33], "Si": [1.74, 1.74]}, "sheet_bonds_opened": ["O–Si from 1.61 to 2.56 Å", "O–Si from 1.61 to 2.56 Å"]}, "path": {"about": "From above to below, in r²SCAN+rVV10 on the quicker settings. Energies count from the landing from above, and the images' include the smearing's entropy. Images are only roughly relaxed, on springs, and can lie a few per cent over a saddle. Of two humps in a hop that mirror each other only one was climbed.", "steps": [{"minimum_eV": 0.0, "height_A": 4.03, "nearest_neighbours_A": {"O": [3.19, 3.19, 3.21, 3.27, 3.27, 3.28], "Si": [3.83, 3.84, 3.88, 3.89]}}, {"hop": "climbed", "top_eV": 0.29, "images_height_A": [4.03, 3.52, 2.97, 2.26, 1.89, 1.35, 0.81, 0.27, -0.27, -0.81, -1.35, -1.89, -2.43, -2.98, -3.52, -4.03], "images_eV": [0.0, 0.04, 0.16, 0.29, 0.25, 0.08, -0.08, -0.15, -0.15, -0.08, 0.08, 0.25, 0.28, 0.16, 0.04, 0.0], "images_cell_moment_muB": [3.0, 3.0, 3.0, 3.0, 3.0, 3.0, 3.0, 3.0, 3.0, 3.0, 3.0, 3.0, 3.0, 3.0, 3.0, 3.0], "its_dips_relaxed": [{"minimum_eV": -0.16, "height_A": 0.05, "nearest_neighbours_A": {"O": [3.04, 3.04, 3.05, 3.06, 3.07, 3.08], "Si": [3.4, 3.41, 3.42, 3.42, 3.43, 3.44]}}, {"minimum_eV": -0.16, "height_A": -0.0, "nearest_neighbours_A": {"O": [3.02, 3.03, 3.05, 3.06, 3.08, 3.09], "Si": [3.41, 3.41, 3.42, 3.42, 3.44, 3.44]}}]}, {"minimum_eV": 0.0, "height_A": -4.03, "nearest_neighbours_A": {"O": [3.19, 3.19, 3.21, 3.27, 3.27, 3.28], "Si": [3.83, 3.84, 3.88, 3.89]}}]}, "structures": {"about": "Cartesian positions in Å, from r²SCAN+rVV10, of the guest and then of 24 of the sheet's atoms about its way.", "cell": [[13.154, 4.557, 0.0], [-10.523, 9.113, 0.0], [0.0, 0.0, 18.0]], "empty": ["Si 0.00 3.04 1.61", "O 0.00 3.04 0.00", "Si 0.00 3.04 -1.61", "Si 2.63 1.52 1.61", "Si 2.63 1.52 -1.61", "O 1.33 2.30 2.15", "O 1.30 2.26 -2.15", "O 2.61 0.00 2.15", "O 2.65 0.00 -2.15", "O -1.30 2.26 2.15", "O -1.33 2.30 -2.15", "Si -2.63 -1.52 1.61", "O -2.63 -1.52 0.00", "Si -2.63 -1.52 -1.61", "Si 0.00 -3.04 1.61", "O -1.30 -2.26 2.15", "O -1.33 -2.30 -2.15", "Si -2.63 1.52 1.61", "O -2.63 1.52 0.00", "Si -2.63 1.52 -1.61", "O -2.65 0.00 2.15", "O -2.61 0.00 -2.15", "O 1.33 -2.30 2.15", "O 1.30 -2.26 -2.15"], "landing_from_above": ["N -0.07 -0.01 4.03", "Si 0.00 3.04 1.61", "O 0.00 3.04 0.00", "Si 0.00 3.04 -1.61", "Si 2.63 1.52 1.61", "Si 2.63 1.52 -1.61", "O 1.32 2.29 2.15", "O 1.30 2.25 -2.15", "O 2.62 0.00 2.15", "O 2.66 0.00 -2.15", "O -1.31 2.27 2.15", "O -1.33 2.30 -2.15", "Si -2.63 -1.52 1.61", "O -2.63 -1.52 0.00", "Si -2.63 -1.52 -1.61", "Si 0.00 -3.04 1.61", "O -1.31 -2.27 2.15", "O -1.33 -2.31 -2.15", "Si -2.63 1.52 1.61", "O -2.63 1.52 0.00", "Si -2.63 1.52 -1.61", "O -2.64 0.00 2.15", "O -2.60 0.00 -2.15", "O 1.32 -2.29 2.15", "O 1.30 -2.25 -2.15"], "deepest_minimum": ["N -0.01 0.01 0.05", "Si 0.00 3.04 1.61", "O 0.00 3.06 0.00", "Si 0.00 3.04 -1.61", "Si 2.63 1.52 1.61", "Si 2.63 1.52 -1.61", "O 1.32 2.28 2.14", "O 1.30 2.25 -2.14", "O 2.62 0.00 2.14", "O 2.66 0.00 -2.14", "O -1.31 2.27 2.14", "O -1.33 2.30 -2.14", "Si -2.63 -1.52 1.61", "O -2.65 -1.53 0.00", "Si -2.63 -1.52 -1.61", "Si 0.00 -3.04 1.61", "O -1.31 -2.27 2.14", "O -1.33 -2.31 -2.14", "Si -2.63 1.52 1.61", "O -2.65 1.53 0.00", "Si -2.63 1.52 -1.61", "O -2.64 0.00 2.14", "O -2.60 0.00 -2.14", "O 1.32 -2.28 2.14", "O 1.30 -2.25 -2.14"], "top_of_the_path": ["N 0.00 0.00 2.26", "Si 0.00 3.05 1.61", "O 0.00 3.04 0.00", "Si 0.00 3.04 -1.61", "Si 2.64 1.53 1.61", "Si 2.63 1.52 -1.61", "O 1.33 2.31 2.15", "O 1.30 2.25 -2.15", "O 2.68 0.00 2.15", "O 2.67 0.00 -2.15", "O -1.34 2.32 2.15", "O -1.33 2.31 -2.15", "Si -2.64 -1.53 1.61", "O -2.63 -1.52 0.00", "Si -2.63 -1.52 -1.61", "Si 0.00 -3.05 1.61", "O -1.34 -2.32 2.15", "O -1.33 -2.31 -2.15", "Si -2.64 1.52 1.61", "O -2.63 1.52 0.00", "Si -2.63 1.52 -1.61", "O -2.66 0.00 2.15", "O -2.59 0.00 -2.15", "O 1.33 -2.30 2.15", "O 1.30 -2.25 -2.15"]}, "run_times": ["r²SCAN+rVV10 relaxations of the perfect sheet's unit in VASP, at eight lattice constants (12 atoms): 2,775 s on 8 vCPUs (AMD EPYC).", "r²SCAN+rVV10 relaxation in VASP, with any trials of other spin states, 17 runs (84 to 85 atoms): 300 to 21,599 s each on 16 vCPUs (AMD EPYC, Intel Xeon).", "a search for resting places and paths, by the learned potential PET-MAD-S 1.6 (85 atoms): 1,883 s on 8 vCPUs (AMD EPYC).", "r²SCAN+rVV10 relaxation of one image across its path, in VASP, 15 runs (85 atoms): 736 to 3,194 s each on 16 vCPUs (AMD EPYC, Intel Xeon).", "r²SCAN+rVV10 search for a saddle in VASP, with the guest's vibrations and any trials of other spin states there (85 atoms): 6,143 s on 16 vCPUs (AMD EPYC).", "single points in VASP, with any trials of other spin states, by r²SCAN+rVV10, rev-vdW-DF2, RPBE+D3(0), 4 runs (84 to 85 atoms): 644 to 2,263 s each on 16 vCPUs (AMD EPYC).", "single points in VASP, with any trials of other spin states, by r²SCAN+rVV10, HSE06+D3(BJ), 4 runs (84 to 85 atoms): 429 to 1,527 s each on 32 vCPUs (AMD EPYC, Intel Xeon).", "single points in VASP, with any trials of other spin states, by r²SCAN+rVV10, 6 runs (1 to 85 atoms): 141 to 1,777 s each on 32 vCPUs (AMD EPYC, Intel Xeon).", "single points in VASP, with any trials of other spin states, by r²SCAN+rVV10 (84 atoms): 413 s on 16 vCPUs (AMD EPYC).", "the guest's vibrations by finite differences, in r²SCAN+rVV10, in VASP (85 atoms): 1,504 s on 16 vCPUs (AMD EPYC).", "single points in VASP, with any trials of other spin states, by r²SCAN+rVV10, rev-vdW-DF2, RPBE+D3(0), 2 runs (1 to 2 atoms): 280 to 606 s each on 8 vCPUs (AMD EPYC).", "single points in VASP, with any trials of other spin states, by r²SCAN+rVV10, HSE06+D3(BJ), 2 runs (1 to 2 atoms): 228 to 292 s each on 8 vCPUs (AMD EPYC, Intel Xeon).", "single points in VASP, with any trials of other spin states, by r²SCAN+rVV10 (1 atoms): 145 s on 8 vCPUs (AMD EPYC).", "r²SCAN+rVV10 relaxation in VASP, with any trials of other spin states (2 atoms): 235 s on 8 vCPUs (AMD EPYC)."]}